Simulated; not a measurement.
{"formula": "CuMoO4", "space_group": "Cmcm", "property": "dielectric response", "method": {"name": "r²SCAN finite displacements for the vibrations and the Born charges, by forces and Berry phases, and HSE06 perturbation theory for the electronic permittivity, at 0 K, in its magnetic order and averaged over that order's domains", "program": "dft", "known_error": "In our tests of this method on magnetic insulators in which HSE06 gave a value, most of them with a U, the electronic permittivity was typically 5% from the measured one (12 crystals, whose mean errors reached 10%), and the static one typically 7% (15, many measured at room temperature, whose mean errors reached 21%)."}, "notes": ["Perturbation theory here doesn't take r²SCAN with spin, so the electronic permittivity is HSE06's, on the same structure.", "The indices and the reflectance, at normal incidence, hold well below the gap and above the vibrations, and the polarisability is by Clausius and Mossotti's relation. A single permittivity is a mean over directions, and the single index and the reflectance follow from the mean electronic permittivity. The principal indices are listed lowest first, and the birefringence is their spread.", "Tensors have x along a and y in the plane of a and b, and a Born tensor is that of the atom at its site's listed position, with a row for each direction of the field. An element's sites are numbered in the structure's order.", "The listed frequencies are harmonic, at Γ and transverse, with each degenerate set given once. Stability away from Γ wasn't calculated.", "The remaining notes are on the crystal's structure and ground state.", "r²SCAN can choose the wrong magnetic order, or give one to a crystal that really has none."], "caution": "Some of these results are doubtful; see the notes after them.", "structure": {"cell": {"a": 5.631, "b": 9.238, "c": 5.889}, "sites": [["Cu", "4a", 0, 0, 0], ["Mo", "4c", 0, 0.3624, 0.25], ["O", "8f", 0, 0.2532, 0.0155], ["O", "8g", 0.2323, 0.9792, 0.25]], "relaxed_in": "r²SCAN", "starting_structure": "a calculated one from the Open Quantum Materials Database"}, "values": {"static_permittivity": 7.12, "electronic_permittivity": 3.92, "ionic_permittivity": 3.21, "refractive_index": 1.98, "principal_refractive_indices": [1.917, 1.955, 2.062], "birefringence": 0.145, "reflectance_below_the_gap": 0.108, "electronic_polarisability_Å3_per_formula_unit": 9.01, "static_permittivity_tensor": [[8.03, 0, 0], [0, 7.61, 0], [0, 0, 5.73]], "electronic_permittivity_tensor": [[4.25, 0, 0], [0, 3.68, 0], [0, 0, 3.82]], "born_charges_e": [{"site": "Cu", "mean": 2.28, "tensor": [[2.47, 0, 0], [0, 2.03, -0.81], [0, 0.13, 2.35]]}, {"site": "Mo", "mean": 4.24, "tensor": [[5.08, 0, 0], [0, 3.86, 0], [0, 0, 3.76]]}, {"site": "O1", "mean": -1.28, "tensor": [[-0.61, 0, 0], [0, -1.47, -0.9], [0, -1.09, -1.76]]}, {"site": "O2", "mean": -1.98, "tensor": [[-3.16, 1.47, 0], [1.17, -1.48, 0], [0, 0, -1.3]]}], "infrared_active_frequencies_cm-1": [102, 118, 152, 181, 195, 269, 278, 326, 353, 379, 433, 671, 756, 908, 970], "permittivity_that_each_adds": [0.12, 0.01, 0.79, 0.2, 0.02, 0.02, 0.12, 0.18, 0.09, 0.03, 0.31, 0.86, 0.23, 0.18, 0.05], "other_optical_frequencies_cm-1": [69, 121, 133, 165, 188, 201, 204, 232, 323, 347, 352, 372, 446, 454, 616, 780, 939, 966], "highest_polar_longitudinal_frequency_cm-1": 999}, "ground_state": {"method": "r²SCAN", "program": "dft", "energy_above_hull_meV_per_atom": 44, "magnetic_order": "antiferromagnetic"}, "notes_on_the_results": {"notes": ["Of the 3.21 that the ions add to the mean permittivity, 0.86 comes from the vibration at 671 cm⁻¹ (kinetic energy 80% O and 20% Mo), 0.79 from that at 152 cm⁻¹ (71% Cu, 17% Mo and 11% O) and 0.31 from that at 433 cm⁻¹ (78% O and 21% Cu). The lowest vibration that adds 0.1 or more is at 102 cm⁻¹ (94% Cu), and adds 0.12. The polar vibrations' mean frequency, weighted by what each adds and taken over inverse squares, is 229 cm⁻¹.", "The lowest optical vibration's kinetic energy is 58% O and 42% Mo, and the highest one's 93% O.", "Where the gap without exact exchange is narrow or closed, as it is here, HSE06's electronic permittivity can be far off.", "The structure's symmetry forbids piezoelectricity.", "For comparison, the crystal was relaxed again and calculated wholly in PBEsol, with a U of 7 eV on Cu and 4.38 eV on Mo. Its volume there is 0.5% larger. Its gap on the k-mesh is then 2.03 eV. That gives a mean electronic permittivity of 4.55 and a static one of 8.13, with the lowest vibration at 69 cm⁻¹. That relaxation, and any run in PBEsol with phonons or Berry phases, count in this record's times, but not in its values.", "The remaining notes are on the crystal's structure and ground state.", "Started from a learned potential's guess instead, DFT relaxes the crystal into another form, with space group Cmcm and 13.01 Å³ per atom, which is 9 meV per atom lower.", "The crystal lies 44 meV per atom above another structure of this formula, a measured one (COD 1535336) in space group P-1.", "Without a U, the gap in r²SCAN of a compound with moments on an open d shell can be several times too narrow."]}, "run_times": {"this_property": ["r²SCAN finite-difference Γ-point phonons with their ground state (24 atoms, 80 k-points, spin-polarised): 36 min on 16 vCPUs (Intel Xeon).", "r²SCAN single point with Berry-phase polarisation, 43 runs (24 atoms, 175 k-points, spin-polarised): 62 s to 3.7 min each on 16 vCPUs (Intel Xeon), summing to 73 min.", "HSE06 single point (24 atoms, 32 k-points, spin-polarised): 1.7 min on 16 vCPUs (Intel Xeon).", "HSE06 DFPT permittivity and Born charges with their ground state (24 atoms, 32 k-points, further k-points of its own for the field's response, spin-polarised): 25 min on 32 vCPUs (Intel Xeon).", "PBEsol+U single point, 4 runs (24 atoms, spin-polarised): from 16 s (18 k-points, light settings) to 44 s (36 k-points) on 4 vCPUs (Intel Xeon), summing to 2.0 min.", "PBEsol+U single point (24 atoms, 144 k-points, spin-polarised): 66 s on 16 vCPUs (Intel Xeon).", "PBEsol+U search for the lowest filling of the orbitals, 2 runs (24 atoms, 12 k-points, spin-polarised, light settings): 16 to 68 s each on 4 vCPUs (Intel Xeon).", "PBEsol+U relaxation (24 atoms, 36 k-points, spin-polarised, 7 steps): 30 s on 16 vCPUs (Intel Xeon).", "PBEsol+U single point with band energies, 2 runs (24 atoms, 144 k-points, spin-polarised): 98 s (bands at 26 k-points) and 1.7 min (bands at 91 k-points) on 16 vCPUs (Intel Xeon).", "PBEsol+U DFPT Γ-point phonons, permittivity and Born charges with their ground state (24 atoms, 45 k-points, further k-points of its own for the field's response, spin-polarised): 8.3 min on 16 vCPUs (Intel Xeon).", "Together these used 47 vCPU-hours."]}}